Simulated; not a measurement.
{"formula": "CeNiV2O8", "space_group": "P-3m1", "property": "effective masses", "method": {"name": "r²SCAN+U without spin–orbit coupling or phonons, as the bare bands' conductivity masses, averaged over each edge's carriers at 300 K", "program": "The DFT code and BoltzTraP2 26.3.1"}, "notes": ["A carrier's mass is the harmonic mean over directions.", "The distance to the next band is the least at one k-point, among the states within 0.1 eV of the edge.", "A density-of-states mass is that of one band with both spins which would hold as many carriers.", "The moments are held in their order, which a real crystal may have lost at 300 K. Another order, even of nearly the same energy, can halve or double a heavy mass.", "Values are capped at 50 mₑ. A heavier mass is only rough, and the interpolation's noise can make it far too light.", "These masses can depend strongly on the U, and with the same U two codes differed by a quarter in one of our tests. Real carriers in such a crystal may hop as small polarons, which are left out.", "The remaining notes are on the crystal's structure and ground state.", "In our tests on oxides of divalent Mn or Ni, the gap in r²SCAN with a U was mostly too narrow, by up to 1.8 eV.", "r²SCAN+U can choose the wrong magnetic order, or give one to a crystal that really has none."], "caution": "Some of these results are doubtful; see the notes after them.", "structure": {"cell": {"a": 5.734, "c": 5.851}, "sites": [["Ce", "1a", 0, 0, 0], ["Ni", "1b", 0, 0, 0.5], ["V", "2d", "1/3", "2/3", 0.3545], ["O", "2d", "1/3", "2/3", 0.6259], ["O", "6i", 0.1624, 0.8376, 0.2678]], "relaxed_in": "r²SCAN+U (U = 1 eV on Ce, 2.4 eV on Ni and 1 eV on V)", "starting_structure": "a calculated one from the Alexandria database"}, "values": {"electron_mass_mₑ": "over 50", "electron_masses_by_direction_mₑ": {"in the ab plane": "over 50", "along c": "over 50"}, "electron_density_of_states_mass_mₑ": 41, "effective_density_of_conduction_states_at_300_K_per_cm3": 6.7e+21, "conduction_bottom_at": "M", "distance_to_the_next_conduction_band_of_its_spin_eV": 0.06, "distance_to_the_conduction_bottom_of_the_other_spin_eV": 0.01, "hole_mass_mₑ": 3.3, "hole_masses_by_direction_mₑ": {"in the ab plane": 2.7, "along c": 6.3}, "hole_density_of_states_mass_mₑ": 3.6, "effective_density_of_valence_states_at_300_K_per_cm3": 1.7e+20, "valence_top_at": "A", "distance_to_the_next_valence_band_of_its_spin_eV": 0.0, "distance_to_the_valence_top_of_the_other_spin_eV": 0.39}, "ground_state": {"method": "r²SCAN+U", "program": "dft", "energy_above_hull_meV_per_atom": 117, "magnetic_order": "ferromagnetic", "kind_of_order_is_decided_in_this_method": false}, "notes_on_the_results": {"notes": ["Electrons, whose edge lies at M: 780 mₑ in the ab plane and 120 along c, with a harmonic mean of 280. Their density-of-states mass, that of one band with both spins which would hold as many carriers as all their valleys do, is 41.4 mₑ. At the edge's own wavevector, the next band of its spin lies 0.07 eV higher. Among the states within 0.1 eV of the edge, that vertical distance falls to about 0.06 eV. The other spin's edge lies about 0.01 eV higher.", "Two bands of one spin meet at the valence top, to within 5 meV.", "HSE06 puts the conduction bottom at A, so the electrons' masses may differ from these.", "The gap of these bands, 1.70 eV, is well under HSE06's, 3.08, but HSE06 can overstate the gaps of such compounds, so either may be the nearer.", "The conduction band may be cerium's 4f, which r²SCAN misplaces.", "The remaining notes are on the crystal's structure and ground state.", "The magnetic order is undecided, since the lowest states are too close to rank with confidence.", "The gap depends on the order: in r²SCAN+U and on the same k-points, another state, with opposed spins and no net moment, has a gap that is 0.06 eV wider."], "on_the_method": {"known_error": "We have no test on magnets or on bands as narrow as its electrons' and holes', whose masses depend strongly on the functional and the U, and whose real carriers often hop as small polarons."}}, "run_times": {"this_property": ["r²SCAN+U single point with band energies, 5 runs (12 atoms, 384 k-points, spin-polarised): from 19 s (bands at 44 k-points) to 63 s (bands at 320 k-points) on 16 vCPUs, summing to 3.0 min.", "BoltzTraP2, band interpolation and Boltzmann transport (12 atoms, 18 bands, 315 irreducible k-points): 9 s on 4 vCPUs (AMD EPYC).", "Together these used 49 vCPU-minutes."]}}